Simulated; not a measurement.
{"formula": "CsRb2CuCl5", "space_group": "Ibam", "property": "effective masses", "method": {"name": "r²SCAN+rVV10 without spin–orbit coupling or phonons, as the bare bands' conductivity masses, averaged over each edge's carriers at 300 K", "program": "The DFT code and BoltzTraP2 26.3.1"}, "notes": ["A carrier's mass is the harmonic mean over directions.", "The distance to the next band is the least at one k-point, among the states within 0.1 eV of the edge.", "A density-of-states mass is that of one band with both spins which would hold as many carriers.", "The moments are held in their order, which a real crystal may have lost at 300 K. Another order, even of nearly the same energy, can halve or double a heavy mass.", "Values are capped at 50 mₑ. A heavier mass is only rough, and the interpolation's noise can make it far too light.", "Coordinates of k are in the reciprocal axes of the conventional cell.", "The remaining notes are on the crystal's structure and ground state.", "Without a U, the gap in r²SCAN+rVV10 of a compound with moments on an open d shell can be several times too narrow.", "r²SCAN+rVV10 can choose the wrong magnetic order, or give one to a crystal that really has none."], "caution": "Some of these results are doubtful; see the notes after them.", "values": {"electron_mass_mₑ": 48, "electron_masses_by_direction_mₑ": {"along c": 30, "along a": 39, "along b": "over 50"}, "electron_density_of_states_mass_mₑ": 14, "effective_density_of_conduction_states_at_300_K_per_cm3": 1.3e+21, "conduction_bottom_at": "near k = (0.54, 0, 0)", "distance_to_the_next_conduction_band_of_its_spin_eV": 0.0, "distance_to_the_conduction_bottom_of_the_other_spin_eV": 4.34, "hole_mass_mₑ": 4.5, "hole_masses_by_direction_mₑ": {"along b": 2.5, "along c": 4.2, "along a": 33}, "hole_density_of_states_mass_mₑ": 3.1, "effective_density_of_valence_states_at_300_K_per_cm3": 1.4e+20, "valence_top_at": "Γ", "distance_to_the_next_valence_band_of_its_spin_eV": 0.0, "distance_to_the_valence_top_of_the_other_spin_eV": 0.17}, "structure": {"cell": {"a": 8.526, "b": 8.939, "c": 14.35}, "sites": [["Cs", "4a", 0, 0, 0.25], ["Rb", "8j", 0.1675, 0.3373, 0], ["Cu", "4b", 0.5, 0, 0.25], ["Cl", "4c", 0, 0, 0], ["Cl", "16k", 0.1231, 0.3484, 0.35]], "relaxed_in": "r²SCAN+rVV10", "starting_structure": "a calculated one from the Alexandria database"}, "ground_state": {"method": "r²SCAN+rVV10", "program": "dft", "energy_above_hull_meV_per_atom": 11, "magnetic_order": "ferromagnetic", "kind_of_order_is_decided_in_this_method": false}, "notes_on_the_results": {"notes": ["Electrons, whose edge lies at a point near k = (0.54, 0, 0): 29.5 mₑ along c, 39.4 along a and 290 along b, with a harmonic mean of 47.8. Their density-of-states mass, that of one band with both spins which would hold as many carriers as all their valleys do, is 13.8 mₑ. At the edge's own wavevector, the next band of its spin lies 0.05 eV higher. Among the states within 0.1 eV of the edge, that vertical distance falls to zero. The other spin's edge lies about 4.34 eV higher.", "The gap of these bands, 0.68 eV, is well under HSE06's, 2.32, but HSE06 can overstate the gaps of such compounds, so either may be the nearer.", "The remaining notes are on the crystal's structure and ground state.", "The crystal's relaxation began in space group I4/mcm with 18 atoms in the primitive cell, and didn't keep that symmetry.", "The magnetic order is undecided, since the lowest states are too close to rank with confidence.", "The gap depends on the order: in r²SCAN+rVV10 and on the same k-points, another state, with opposed spins and no net moment, has a gap that is 0.06 eV wider."], "on_the_method": {"known_error": "We have no test on magnets or on bands as narrow as its electrons' and holes', whose masses depend strongly on the functional, and whose real carriers often hop as small polarons."}}, "run_times": {"this_property": ["r²SCAN+rVV10 single point with band energies, 6 runs (18 atoms, 72 k-points, spin-polarised): from 24 s (bands at 1 k-point) to 3.0 min (bands at 199 k-points) on 16 vCPUs (Intel Xeon), summing to 8.8 min.", "BoltzTraP2, band interpolation and Boltzmann transport (18 atoms, 17 bands, 356 irreducible k-points): 5 s on 4 vCPUs (Intel Xeon).", "Together these used 2.4 vCPU-hours."]}}